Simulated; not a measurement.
{"formula": "Ba4AgIn", "space_group": "C2/c", "property": "electric field gradients and quadrupole couplings", "method": {"name": "r²SCAN", "program": "dft", "known_error": "These runs use the DFT code's usual PAW data, as the ground state did."}, "notes": ["The gradients are for atoms at rest. Vzz is the tensor's principal value of largest size. A coupling is the size of eQVzz/h, for the isotope's tabulated quadrupole moment Q (Stone, IAEA, INDC(NDS)-0833, 2021). A site's number counts its element's sites in the structure's order.", "Spin–orbit coupling is left out, which can move the gradients at and beside In. In our tests it moved some heavy elements' by next to nothing, and Bi's in Bi₂Se₃ by over half.", "The gradients are those of the magnetic state, whose order, uneven filling of the orbitals or slight distortion can give a site a gradient or an asymmetry that the structure's symmetry forbids. Where it makes a site's atoms differ, the largest is given. An NQR line leaves out the hyperfine field of that order, which would split it.", "The remaining notes are on the crystal's structure and ground state.", "r²SCAN can give a metal moments that are too large, or that the real one lacks, and can choose the wrong order."], "caution": "Some of these results are doubtful; see the notes after them.", "values": {"sites": {"Ba1": {"Vzz_1e21_V_per_m2": 5.28, "asymmetry": 0.65, "isotope": "137Ba", "quadrupole_coupling_size_MHz": 30.2, "highest_NQR_line_MHz": 16.1}, "Ba2": {"Vzz_1e21_V_per_m2": 7.5, "asymmetry": 0.98, "isotope": "137Ba", "quadrupole_coupling_size_MHz": 42.8, "highest_NQR_line_MHz": 24.6}, "Ag": {"Vzz_1e21_V_per_m2": 7.65, "asymmetry": 0.68}, "In": {"Vzz_1e21_V_per_m2": 7.76, "asymmetry": 0.78, "Vzz_axis": "at 47° to its shortest bond (to Ba)", "isotope": "115In", "quadrupole_coupling_size_MHz": 145, "highest_NQR_line_MHz": 22.9}}}, "structure": {"cell": {"a": 10.95, "b": 16.083, "c": 7.915, "beta": 125.41}, "sites": [["Ba", "8f", 0.1245, 0.1839, 0.0934], ["Ba", "8f", 0.2019, 0.4434, 0.278], ["Ag", "4e", 0, -0.0022, 0.25], ["In", "4e", 0, 0.6325, 0.25]], "relaxed_in": "r²SCAN", "starting_structure": "a calculated one from the Alexandria database"}, "ground_state": {"method": "r²SCAN", "program": "dft", "energy_above_hull_meV_per_atom": 59, "magnetic_order": "ferromagnetic"}, "notes_on_the_results": {"notes": ["At Ba1, Ba2 and Ag, a coarser mesh of k-points may change the gradient by up to a quarter, or by 0.04 × 10²¹ V/m² where it is small.", "Where the asymmetry is near 1, Vzz's sign and axis say little.", "The remaining notes are on the crystal's structure and ground state.", "Another structure of this formula, one from Alexandria in space group P4/mmm, lies 21 meV per atom below the crystal."]}, "run_times": {"this_property": ["r²SCAN single point with electric field gradients (12 atoms, 320 k-points, spin-polarised): 8.2 min on 16 vCPUs (Intel Xeon).", "r²SCAN single point with electric field gradients on a coarser k-mesh as a check (12 atoms, 175 k-points, spin-polarised): 1.9 min on 16 vCPUs (Intel Xeon).", "Together these used 2.7 vCPU-hours."]}}